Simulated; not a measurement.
{"formula": "Ti8FeAg3", "space_group": "P4/mmm", "property": "electric field gradients and quadrupole couplings", "method": {"name": "r²SCAN", "program": "dft", "known_error": "In our tests on 74 crystals, 83 quadrupole couplings of various elements lay typically 10% from the measured ones, and within 25% four times in five, though small ones can be far off."}, "notes": ["The gradients are for atoms at rest. Vzz is the tensor's principal value of largest size. A coupling is the size of eQVzz/h, for the isotope's tabulated quadrupole moment Q (Stone, IAEA, INDC(NDS)-0833, 2021). A site's number counts its element's sites in the structure's order.", "The remaining notes are on the crystal's structure and ground state.", "r²SCAN puts the magnetic metals Cr, Fe and Co too low in energy beside many of their compounds, so one that has been made can seem unstable, most of all where that element is among its competing phases."], "caution": "Some of these results are doubtful; see the notes after them.", "structure": {"cell": {"a": 2.946, "c": 22.587}, "sites": [["Ti", "2g", 0, 0, 0.1481], ["Ti", "2g", 0, 0, 0.3278], ["Ti", "2h", 0.5, 0.5, 0.065], ["Ti", "2h", 0.5, 0.5, 0.41], ["Fe", "1a", 0, 0, 0], ["Ag", "1b", 0, 0, 0.5], ["Ag", "2h", 0.5, 0.5, 0.238]], "relaxed_in": "r²SCAN", "starting_structure": "a guess, made by putting other elements into another crystal's structure, and relaxing or resizing it with learned potentials"}, "values": {"sites": {"Ti1": {"Vzz_1e21_V_per_m2": 1.44, "asymmetry": 0.0, "Vzz_axis": "along c", "isotope": "49Ti", "quadrupole_coupling_size_MHz": 8.6, "highest_NQR_line_MHz": 1.84}, "Ti2": {"Vzz_1e21_V_per_m2": 0.63, "asymmetry": 0.0, "Vzz_axis": "along c", "isotope": "49Ti", "quadrupole_coupling_size_MHz": 3.76, "highest_NQR_line_MHz": 0.805}, "Ti3": {"Vzz_1e21_V_per_m2": 0.38, "asymmetry": 0.0, "Vzz_axis": "along c", "isotope": "49Ti", "quadrupole_coupling_size_MHz": 2.27, "highest_NQR_line_MHz": 0.487}, "Ti4": {"Vzz_1e21_V_per_m2": 0.73, "asymmetry": 0.0, "Vzz_axis": "along c", "isotope": "49Ti", "quadrupole_coupling_size_MHz": 4.37, "highest_NQR_line_MHz": 0.936}, "Fe": {"Vzz_1e21_V_per_m2": 1.06, "asymmetry": 0.0}, "Ag1": {"Vzz_1e21_V_per_m2": -4.93, "asymmetry": 0.0}, "Ag2": {"Vzz_1e21_V_per_m2": -4.43, "asymmetry": 0.0}}}, "ground_state": {"method": "r²SCAN", "program": "dft", "energy_above_hull_meV_per_atom": 11, "magnetic_order": "none"}, "notes_on_the_results": {"notes": ["At Ti3, a coarser mesh of k-points changes the gradient by 6%.", "At Fe, Ag1 and Ag2, a coarser mesh of k-points may change the gradient by up to a quarter, or by 0.04 × 10²¹ V/m² where it is small."]}, "run_times": {"this_property": ["r²SCAN single point with electric field gradients (12 atoms, 900 k-points): 14 s on 16 vCPUs (AMD EPYC).", "r²SCAN single point with electric field gradients (12 atoms, 576 k-points): 55 s on 4 vCPUs (Intel Xeon).", "Together these used 7.4 vCPU-minutes."]}}